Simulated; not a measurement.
{"formula": "La3Ag4Al4", "space_group": "Immm", "property": "electric field gradients and quadrupole couplings", "method": {"name": "r²SCAN", "program": "dft", "known_error": "In our tests on 74 crystals, 83 quadrupole couplings of various elements lay typically 10% from the measured ones, and within 25% four times in five, though small ones can be far off."}, "notes": ["The gradients are for atoms at rest. Vzz is the tensor's principal value of largest size. A coupling is the size of eQVzz/h, for the isotope's tabulated quadrupole moment Q (Stone, IAEA, INDC(NDS)-0833, 2021). A site's number counts its element's sites in the structure's order."], "caution": "Some of these results are doubtful; see the notes after them.", "structure": {"cell": {"a": 4.182, "b": 4.61, "c": 26.96}, "sites": [["La", "2a", 0, 0, 0], ["La", "4j", 0.5, 0, 0.3503], ["Ag", "4i", 0, 0, 0.2525], ["Ag", "4j", 0.5, 0, 0.0975], ["Al", "4i", 0, 0, 0.4505], ["Al", "4j", 0.5, 0, 0.1952]], "relaxed_in": "r²SCAN", "starting_structure": "a calculated one from the Alexandria database"}, "values": {"sites": {"La1": {"Vzz_1e21_V_per_m2": 6.07, "asymmetry": 0.52, "isotope": "139La", "quadrupole_coupling_size_MHz": 30.2, "highest_NQR_line_MHz": 6.3}, "La2": {"Vzz_1e21_V_per_m2": -6.13, "asymmetry": 0.32, "isotope": "139La", "quadrupole_coupling_size_MHz": 30.5, "highest_NQR_line_MHz": 6.47}, "Ag1": {"Vzz_1e21_V_per_m2": 5.23, "asymmetry": 0.76}, "Ag2": {"Vzz_1e21_V_per_m2": 16.8, "asymmetry": 0.18}, "Al1": {"Vzz_1e21_V_per_m2": 2.35, "asymmetry": 0.12, "Vzz_axis": "along a", "isotope": "27Al", "quadrupole_coupling_size_MHz": 8.31, "highest_NQR_line_MHz": 2.49}, "Al2": {"Vzz_1e21_V_per_m2": 0.46, "asymmetry": 0.98, "isotope": "27Al", "quadrupole_coupling_size_MHz": 1.62, "highest_NQR_line_MHz": 0.431}}}, "ground_state": {"method": "r²SCAN", "program": "dft", "energy_above_hull_meV_per_atom": 55, "magnetic_order": "none"}, "notes_on_the_results": {"notes": ["At Al2, a coarser mesh of k-points changes the gradient by 8%.", "By Löwdin's projections, Al1's p orbital along the axis of Vzz holds 0.77 electrons, and the two across it 0.87 each on average; Al2's p orbital along the axis of Vzz holds 0.83 electrons, and the two across it 0.88 each on average. These counts move charge from anions to cations, so they compare only between sites with like neighbours, and to about 0.03 electron. In our tests an imbalance of under 0.2 electron followed the gradient poorly.", "At La1, La2, Ag1 and Ag2, a coarser mesh of k-points may change the gradient by up to a quarter, or by 0.04 × 10²¹ V/m² where it is small.", "Where the asymmetry is near 1, Vzz's sign and axis say little."]}, "run_times": {"this_property": ["r²SCAN single point with electric field gradients, 2 runs (11 atoms): 10 s (432 k-points) and 18 s (768 k-points) on 16 vCPUs (AMD EPYC).", "r²SCAN single point (11 atoms, 432 k-points): 18 s on 16 vCPUs (AMD EPYC).", "Together these used 12 vCPU-minutes."]}}